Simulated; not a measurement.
{"formula": "Na3SbS4", "space_group": "I-43m", "property": "piezoelectric response", "method": {"name": "r²SCAN, from the Berry phases and stresses of strained cells, the Born charges and the vibrations at Γ, at 0 K", "program": "dft", "known_error": "In our tests of r²SCAN on three crystals like wurtzite, d₃₃ was 2 to 20% from the measured one, and a soft crystal's coefficients, or those whose electrons' and atoms' parts largely cancel, can be much further off."}, "notes": ["The coefficients are the independent ones of one domain, in Voigt's notation, with x along a and y in the plane of a and b. e is for a held strain, and d for a free crystal. Both change sign in the inverted crystal.", "The values leave out spin–orbit coupling.", "The remaining notes are on the crystal's structure and ground state.", "The gap in r²SCAN is typically 20 to 30% too narrow, by our tests."], "structure": {"cell": {"a": 7.177}, "sites": [["Na", "6b", 0, 0.5, 0.5], ["Sb", "2a", 0, 0, 0], ["S", "8c", 0.1887, 0.1887, 0.1887]], "relaxed_in": "r²SCAN", "starting_structure": "a calculated one from the Materials Project"}, "values": {"largest_longitudinal_e_C_per_m2": null, "largest_longitudinal_d_pC_per_N": null, "largest_shear_d_pC_per_N": null, "size_of_hydrostatic_d_pC_per_N": null, "largest_longitudinal_g_mV_m_per_N": null, "largest_thickness_coupling_k2_percent": null, "largest_shear_thickness_coupling_k2_percent": null, "largest_clamped_film_e31f_C_per_m2": null, "largest_harvesting_figure_GPa": null, "e_C_per_m2": null, "d_pC_per_N": null}, "ground_state": {"method": "r²SCAN", "program": "dft", "energy_above_hull_meV_per_atom": 5, "magnetic_order": "none"}, "notes_on_the_results": {"notes": ["No reliable coefficients were found. With the atoms free, the lowest eigenvalue of the elastic constants, which counts a shear's constant twice, is −1.9 GPa. That rests on the vibration at 54 cm⁻¹, a small error in which would change it greatly, so the calculation can't tell whether the crystal is mechanically stable. The lowest eigenvalue belongs to the strain ε₆, with x along a and y in the plane of a and b. What the strained cells gave in r²SCAN follows. Those numbers are for a cell that is held in this shape, and don't count as results. Elastic constants, with the atoms free and no field: C₁₁ = 45.4, C₁₂ = 14.5 and C₄₄ = −1.0 GPa. Piezoelectric stress coefficient: e₁₄ = −1.06 C/m².", "The remaining notes are on the crystal's structure and ground state.", "The crystal lies 5 meV per atom above another structure of this formula, a measured one (COD 4518779) in space group P-42_1c."]}, "run_times": {"this_property": ["r²SCAN DFPT Γ-point phonons, permittivity and Born charges with their ground state (8 atoms, 5×5×5 k-mesh, further k-points of its own for the field's response): 15 s on 16 vCPUs (AMD EPYC).", "r²SCAN single point with Berry-phase polarisation, 3 runs (8 atoms, 4×4×4 k-mesh): 7 to 10 s each on 4 vCPUs (AMD EPYC), summing to 26 s.", "Together these used 5.7 vCPU-minutes."]}}